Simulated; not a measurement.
{"formula": "K2MnCr2S6", "space_group": "C2/m", "property": "relaxed structure and formation energy", "method": {"name": "r²SCAN", "program": "dft", "known_error": "On compounds other than oxides and halides in our tests, it missed measured formation enthalpies by 0.06 eV per atom and volumes by 1.6% on average. Its competing phases and elements may have used any of our builds. Put on one zero, their energies agreed within 0.13 meV per atom in nine of ten, but about one magnetic run in fifty ended in another state."}, "notes": ["A learned potential took the relaxation's first steps, and DFT finished it. No distortion of lower symmetry was looked for, except any that an order of spins or orbitals brings, so the crystal may be unstable against one.", "The hull is built from a list of measured and predicted phases of these elements, in the same method. Most of those were relaxed by a learned potential and then loosely by DFT, which in a few left the potential's cell as it was.", "In our tests the cohesive energies of 22 transition metals missed by 0.4 eV per atom on average, and a compound carries its elements' errors in proportion.", "A label such as S1 counts that element's sites, in the structure's order.", "Our list of phases has no other structure of this formula, so none was compared.", "r²SCAN can choose the wrong magnetic order, or give one to a crystal that really has none."], "caution": "Some of these results are doubtful; see the notes after them.", "structure": {"cell": {"a": 6.114, "b": 10.579, "c": 7.625, "beta": 105.77}, "sites": [["K", "4g", 0, 0.1681, 0], ["Mn", "2c", 0, 0, 0.5], ["Cr", "4h", 0, 0.3327, 0.5], ["S", "4i", 0.27, 0, 0.3255], ["S", "8j", 0.2239, 0.1632, 0.6745]], "relaxed_in": "r²SCAN", "before_relaxation": {"source": "a calculated one from the Alexandria database", "space_group": "C2/m", "cell": {"a": 6.136, "b": 10.622, "c": 7.635, "beta": 105.75}, "sites": [["K", "4g", 0, 0.1675, 0], ["Mn", "2c", 0, 0, 0.5], ["Cr", "4h", 0, 0.3326, 0.5], ["S", "4i", 0.2719, 0, 0.3271], ["S", "8j", 0.2235, 0.1637, 0.6727]]}}, "values": {"formation_energy_eV_per_atom": -1.171, "energy_above_hull_meV_per_atom": 3, "cohesive_energy_eV_per_atom": 3.86, "band_gap_eV": 1.03, "gap_is_direct": false, "least_direct_gap_eV": 1.12, "density_g_per_cm3": 3.01, "volume_Å3_per_atom": 21.57, "magnetic_order": "ferromagnetic", "kind_of_order_is_decided_in_this_method": false, "net_moment_μB_per_formula_unit": 9.0, "dimensions_of_bonding": 3, "is_polar": false, "nearest_neighbours_Å": {"Mn–S": 2.37, "Cr–S": 2.42, "K–S": 3.13}, "neighbours": {"K": "6 S (2 at 3.13, 2 at 3.14 and 2 at 3.15 Å)", "Mn": "6 S (4 at 2.37 and 2 at 2.39 Å) [MnS₆ octahedron, angles 86 to 94°]", "Cr": "6 S at 2.42 Å [CrS₆ octahedron, angles 84 to 95°]", "S1": "1 Mn at 2.39 Å, 2 Cr at 2.42 Å and 2 K at 3.13 Å", "S2": "1 Mn at 2.37 Å, 2 Cr at 2.42 Å and 2 K at 3.14 and 3.15 Å"}, "shortest_distances_of_other_pairs_Å": {"K–K": 3.51, "Mn–Cr": 3.52, "Cr–Cr": 3.52}, "lowest_mixture_of_other_formulas": [{"formula": "KMnCrS4", "space_group": "P2_1/m", "share_of_atoms": 0.636, "formation_energy_eV_per_atom": -1.124, "structure_is_from": "our own calculations"}, {"formula": "KCrS2", "space_group": "R-3m", "share_of_atoms": 0.364, "formation_energy_eV_per_atom": -1.262, "structure_is_from": "the Materials Project"}], "energy_above_that_mixture_meV_per_atom": 3}, "notes_on_the_results": {"notes": ["Another state ties with parallel spins, which are shown by convention.", "Through its 6 S, Mn shares edges with 6 Cr. Through its 6 S, Cr shares edges with 3 Mn and 3 Cr. That count leaves out K.", "The formation energy is relative to bcc K, antiferromagnetic δ-Mn (lower in r²SCAN than its usual form), antiferromagnetic bcc Cr and orthorhombic S₈.", "The relaxed crystal is itself among the listed phases, one from Alexandria.", "The magnetic order is undecided, since the lowest states are too close to rank with confidence.", "The gap depends on the order: in r²SCAN and on the same k-points, another state, with opposed spins and no net moment, has a gap that is 0.08 eV wider.", "The band gap is indirect, from Γ to a point near k = (0.25, 0.65, 0.19). Both edges of the gap belong to the majority spin. The least direct gap within one spin lies at a point near k = (0.14, 0.14, 0.36). Here k is in the reciprocal axes of the conventional cell.", "Without a U, the gap in r²SCAN of a compound with moments on an open d shell can be several times too narrow."]}, "run_times": {"relaxation_and_ground_state": ["The learned potential PET-OMat, first guess at the structure, which DFT may not use (11 atoms): 11 s on 4 vCPUs (AMD EPYC).", "r²SCAN single point, 8 runs (11 atoms, spin-polarised): from 12 s (45 k-points, light settings) to 20 s (4×4×4 k-mesh, light settings) on 4 vCPUs (Intel Xeon), summing to 2.3 min.", "r²SCAN single point, 13 runs (spin-polarised): from 4 s (22 atoms, 24 k-points, light settings) to 31 s (22 atoms, 96 k-points) on 16 vCPUs, summing to 2.4 min.", "r²SCAN relaxation (11 atoms, 45 k-points, spin-polarised, 5 steps): 10 s on 16 vCPUs (Intel Xeon).", "r²SCAN single point with band energies, 3 runs (11 atoms, 192 k-points, spin-polarised): from 10 s (bands at 39 k-points) to 20 s (bands at 17 k-points) on 16 vCPUs, summing to 44 s.", "Together these used 63 vCPU-minutes."]}}